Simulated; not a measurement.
{"formula": "Ba2SmCu3O6", "space_group": "P4/mmm", "property": "magnetic ordering temperature, exchange couplings and magnons", "method": {"name": "r²SCAN linear response, with a classical Monte Carlo", "program": "Our DFT code and UppASD 6.0.2"}, "notes": ["The spins are turned slightly, with all the electrons free to relax, and the energy is mapped on E = −Σ J e·e over pairs of unit vectors, so a positive J favours parallel spins.", "The response leaves out the U with which the crystal was relaxed.", "The Curie–Weiss temperature is much rougher than an ordering temperature, and can have the wrong sign where couplings compete.", "A coupling's neighbours are the number of such pairs that an atom of its first site has, on average.", "With the same couplings, quantum spins S would have mean-field and Curie–Weiss temperatures (S + 1)/S times as large as these classical ones.", "An element's sites are numbered as they come in the structure.", "The remaining notes are on the crystal's structure and ground state.", "Sm is calculated as trivalent, with its 4f electrons held in the core, so their moment and levels are left out. Its PAW file is pslibrary's, regenerated with an added f projector that was set by agreement with VASP.", "Sm's empty 4f level may really lie below the conduction band, and narrow the gap.", "In our tests on ten oxides and oxychlorides of divalent Cu, the gap in r²SCAN with a U missed measured ones by 0.4 eV on average, and was from 1.0 too narrow to 0.4 too wide.", "r²SCAN+U can choose the wrong magnetic order, or give one to a crystal that really has none."], "caution": "Some of these results are doubtful; see the notes after them.", "structure": {"cell": {"a": 3.88, "c": 11.887}, "sites": [["Ba", "2g", 0, 0, 0.3071], ["Sm", "1a", 0, 0, 0], ["Cu", "1d", 0.5, 0.5, 0.5], ["Cu", "2h", 0.5, 0.5, 0.1431], ["O", "2h", 0.5, 0.5, 0.3477], ["O", "4i", 0, 0.5, 0.1252]], "relaxed_in": "r²SCAN+U (U = 3 eV on Cu)", "starting_structure": "a calculated one from the Materials Project"}, "values": {"neel_temperature_without_4f_moments_K": 211, "mean_field_temperature_without_4f_moments_K": 372, "curie_weiss_temperature_without_4f_moments_K": -333, "model_keeps_the_order": true, "magnon_bandwidth_meV": 414, "fastest_magnon_speed_km_per_s": 130, "slowest_magnon_speed_km_per_s": 8.7, "mean_spins_with_what_they_induce_μB": {"Cu2": 0.65}, "chief_couplings": [{"pair": "Cu2–Cu2", "distance_Å": 3.4, "neighbours": 1, "spins": "opposed", "J_meV": -2.1}, {"pair": "Cu2–Cu2", "distance_Å": 3.88, "neighbours": 4, "spins": "opposed", "J_meV": -19.8}, {"pair": "Cu2–Cu2", "distance_Å": 5.16, "neighbours": 4, "spins": "parallel", "J_meV": 0.41}, {"pair": "Cu2–Cu2", "distance_Å": 5.49, "neighbours": 4, "spins": "parallel", "J_meV": 5.2}, {"pair": "Cu2–Cu2", "distance_Å": 7.76, "neighbours": 4, "spins": "parallel", "J_meV": -5.2}, {"pair": "Cu2–Cu2", "distance_Å": 8.68, "neighbours": 8, "spins": "opposed", "J_meV": -1.2}, {"pair": "Cu2–Cu2", "distance_Å": 10.98, "neighbours": 4, "spins": "parallel", "J_meV": 1.9}, {"pair": "Cu2–Cu2", "distance_Å": 11.49, "neighbours": 4, "spins": "opposed", "J_meV": -0.11}, {"pair": "Cu2–Cu2", "distance_Å": 11.49, "neighbours": 4, "spins": "opposed", "J_meV": 0.0}]}, "ground_state": {"method": "r²SCAN+U", "program": "our DFT code", "energy_above_hull_meV_per_atom": 0, "magnetic_order_without_4f_moments": "antiferromagnetic"}, "notes_on_the_results": {"notes": ["In this calculation it is an insulator, with a gap of 0.24 eV. That is judged on a k-mesh, between whose points so narrow a gap may close. The 4f spins of Sm are left out, since those electrons are held in the core. So these results are for the other spins alone. In the real crystal the 4f spins couple to those, which can change the order, its temperature and its magnons, most where the other spins' own couplings are weak.", "All of one atom's couplings add up to: Cu2 +96.3 meV. In such a sum each counts as positive where it favours this order. The model fades them out between 7 and 14 Å, and each sum is of the faded ones, though the chief couplings are given whole. In the model, parallel spins lie 91 meV per spin above this order, with the structure held.", "In the model this order is stable against every small turn, so no spiral, canting or other order lies lower.", "In one direction its order has next to no stiffness, since its layers or chains are hardly coupled or since couplings cancel, and a lone layer or chain of such spins never quite orders. So the Monte Carlo's figure is only an estimate: the temperature at which the order spreads across the finite sample that was simulated, or across one of its layers. Whether and where the real crystal orders would depend on its anisotropy and on quantum fluctuations, which are left out.", "The magnons are from linear spin-wave theory without anisotropy. The highest magnons lie above this calculation's gap of about 0.24 eV, though the theory assumes that they lie far below the electrons' own excitations. So their bandwidth may be far too high.", "The response is on a k-mesh of 72 points, with a smearing of 0.05 eV.", "On Cu, r²SCAN's magnons are probably too high, as Sr₂CuO₂Cl₂'s are by nearly half."]}, "run_times": {"this_property": ["Our DFT code, r²SCAN single point (24 atoms, 75 k-points, spin-polarised, light settings): 41 s on 4 vCPUs (AMD EPYC).", "Our DFT code, r²SCAN single point with exchange couplings (24 atoms, 72 k-points, spin-polarised): 4.8 min on 16 vCPUs (Intel Xeon).", "UppASD, classical Heisenberg Monte Carlo temperature scan with the model's ground state and spin waves (4 spins and 248 couplings per cell, supercells of some thousands of spins): 3.0 min on 2 vCPUs (AMD EPYC).", "Together these used 86 vCPU-minutes."]}}